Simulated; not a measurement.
{"formula": "ZnWN2", "space_group": "P6_3/mmc", "property": "point defect", "of": {"defect": "interstitial N"}, "method": {"name": "r²SCAN supercell at one k-point, searched from several starting structures in PBEsol, corrected for its size, and set against HSE06's band edges", "program": "VASP 6.6.1, with our DFT code for the band edges and the permittivity, and pydefect 0.10.1 for the correction"}, "notes": ["Charges from −1 to −3 were calculated, in a supercell of 96 atoms whose images lie 10.1 Å apart. There, at one mean-value k-point, away from Γ, VASP relaxed nine defect structures with PBEsol, and then, with r²SCAN, the best at each charge that the defect held. A relaxation stops, often at its first step in the second functional, once it is predicted to gain under 4 meV more in the first or 8 meV in the second, and that gain is counted. One that runs out of steps may have up to 50 meV left. The size correction (after Kumagai and Oba) uses a static permittivity of 18 to 36 by axis.", "Only its likeliest places were calculated, so a lower one may have been missed. Only the nearest neighbours are listed, so longer bonds may be left out."], "caution": "Some of these results are doubtful; see the notes after them.", "values": {"host_band_gap_eV": 0.96, "stable_charges": [0, -1], "further_charges_may_be_stable": true, "transition_levels": [{"charges": "0/-1", "above_valence_band_eV": 0.01, "below_conduction_band_eV": 0.95, "kind": "shallow acceptor"}], "formation_energy_with_fermi_level_at_valence_band_top_eV": {"0": 3.84, "-1": 3.85}, "formation_energy_with_fermi_level_in_mid_gap_eV": 3.37, "growth_for_these_energies": {"chemical_potentials_from_elements_at_0_K_eV": {"N": -0.78}, "in_equilibrium_with": ["the phases into which the crystal would decompose, in its place", "elemental Zn", "solid W₂N₃ from the Materials Project", "solid Zn₃WN₄ from the Materials Project"]}}, "structure": {"cell": {"a": 2.904, "c": 10.768}, "sites": [["Zn", "2a", 0, 0, 0], ["W", "2c", "1/3", "2/3", 0.25], ["N", "4f", "1/3", "2/3", 0.6294]], "relaxed_in": "r²SCAN", "starting_structure": "a calculated one from the Open Quantum Materials Database"}, "ground_state": {"method": "r²SCAN", "program": "our DFT code", "energy_above_hull_meV_per_atom": 35, "magnetic_order": "none"}, "notes_on_the_results": {"notes": ["Aligned by the mean electrostatic potential, HSE06's valence-band top lies 0.26 eV below r²SCAN's, and its conduction-band bottom 0.21 eV above r²SCAN's, whose gap is 0.48 eV with the supercell's settings. These values leave out spin–orbit coupling, which hardly changes the ground state's gap. Unless it is said below, a deep level stays put while those edges move, so its depth changes by that edge's shift.", "The level (0/−1) is shallow: no supercell had that charge, and a hydrogen-like model with a calculated band mass of 0.62 free-electron masses binds it by roughly 0.01 eV.", "At a charge of −1, it has 1 N at 1.34 Å.", "By these energies the crystal can't form from N₂ at 1000 K and 1 bar (−1.03 eV for N), so, of the growths that its competing phases allow, the one that needs the least of that gas is taken, whether or not it is the best. These energies put the crystal 35 meV per atom above its competing phases of other formulas, so it is taken as level with them, which narrows the chemical potentials' range or fixes them. From its element at 0 K, whatever else that would form, it costs 0.78 eV less.", "No run was made at a charge of 0, so a deeper state there isn't ruled out. No run was made at a positive charge, since the search stops where PBEsol shows no level of the defect's own for more holes, so such a state isn't ruled out.", "These numbers aren't settled, and are only for information. With the Fermi level at the valence-band top, the formation energy came out at 9.36 eV at a charge of −3.", "The remaining notes are on the crystal's structure and ground state.", "Another structure of this formula, one built by analogy with a form of ZnMoN₂, in space group P6_3mc, lies 24 meV per atom below the crystal.", "In r²SCAN, a gap as narrow as this crystal's is often half the real one, or less."], "on_the_method": {"known_error": "This sort of defect wasn't checked systematically, but donors' levels deeper than 0.1 eV were 0.4 eV from measured ones on average, and anion vacancies' 0.6 eV; formation energies were 0.5 eV off for Schottky and Frenkel pairs, nearly all in halides, and a like calculation of neutral oxygen vacancies was 0.8 eV off."}}, "run_times": {"this_property": ["Our DFT code, r²SCAN single point (8 atoms, 192 k-points): 8 s on 4 vCPUs (Intel Xeon Platinum 8375C).", "Our DFT code, HSE06 single point with band energies (8 atoms, 243 k-points, bands at 2 k-points): 37 s on 16 vCPUs (AMD EPYC).", "Our DFT code, HSE06 single point (8 atoms, 243 k-points): 33 s on 16 vCPUs (Intel Xeon).", "Our DFT code, r²SCAN single point with band energies (8 atoms, 300 k-points, bands at 4 k-points): 6 s on 4 vCPUs (AMD EPYC).", "Our DFT code, r²SCAN DFPT Γ-point phonons, permittivity and Born charges with their ground state (8 atoms, 243 k-points, further k-points of its own for the field's response): 15 s on 16 vCPUs (AMD EPYC).", "pydefect, finite-size charge corrections, 11 runs: 2 to 3 s each on 4 vCPUs, summing to 26 s.", "Its runs, timed or not, include those on the perfect crystal, and any on an element, but not those behind its hull of competing phases."]}}